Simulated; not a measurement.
{"formula": "Ca3Au4In2Ga2", "space_group": "P-3m1", "property": "orbital make-up of the electronic states", "method": {"name": "r²SCAN, with Löwdin's projections of the states", "program": "our DFT code", "known_error": "In our tests on 61 crystals, our DFT code and VASP agreed within 0.05 eV on a centre and 1 point on a share nine times in ten, but another choice of orbitals often changes a share by 10 to 60% of itself, and typically moves a centre by 0.1 eV, or by 0.3 for an early metal's d and 0.7 for a metal's p."}, "notes": ["Our DFT code projects the states on free atoms' orbitals, made orthogonal by Löwdin's method, and our own script averages over energy, so counts and shares are approximate.", "A shell's centre is the mean energy of the middle 80% of its filled states, over all its element's atoms, and its marks are the means around their 10% and 90% points. Its count includes its share of the bonds, so a formally empty shell has one too.", "Energies are from the Fermi level, and states are counted down to −12 eV, or −17 for In 5s, In 5p, Ga 4s and Ga 4p. A shell may have gaps between its marks, so its centre is a mean and needn't be a level. Weight in a distant band can pull a mark far out, and the centre too.", "Densities of states are of both spins, and are converged to about 5%, except beside narrow peaks and in dips. Those at the Fermi level are averaged over about 0.1 eV, so beside a steep edge they take in its tail.", "The rest of the states lies in shells that aren't named, such as most elements' outer s, or in no orbital, as between the atoms. Most metals' empty p shells aren't projected on, so their neighbours' counts and shares take in part of that weight.", "The empty d shell of Ca is projected on for the shares, and not for the counts.", "The d shell of Ca is wide enough to take in part of the neighbours' states, so its weight at the Fermi level can be too high.", "These states are calculated without spin–orbit coupling, which would split Au 5d and In 5p."], "values": {"filled_shells": {"Au 5d": {"electrons_per_atom": 9.7, "centre_eV": -4.84, "lower_mark_eV": -5.6, "upper_mark_eV": -4.0}, "In 5s": {"electrons_per_atom": 1.4, "centre_eV": -5.27, "lower_mark_eV": -8.3, "upper_mark_eV": -1.5}, "In 5p": {"electrons_per_atom": 2.2, "centre_eV": -2.98, "lower_mark_eV": -6.7, "upper_mark_eV": -0.4}, "Ga 4s": {"electrons_per_atom": 1.5, "centre_eV": -6.19, "lower_mark_eV": -8.0, "upper_mark_eV": -2.0}, "Ga 4p": {"electrons_per_atom": 2.8, "centre_eV": -2.29, "lower_mark_eV": -5.3, "upper_mark_eV": -0.3}}, "states_at_the_fermi_level_per_eV_per_atom": 0.46, "mean_states_per_eV_per_atom_in_ranges_from_the_fermi_level": {"−1.5 to 0 eV": 0.42, "−0.3 to 0 eV": 0.41, "0 to 0.3 eV": 0.56, "0 to 1.5 eV": 0.34}, "shares_at_the_fermi_level_percent": {"Ga 4p": 36, "Ca 3d": 22, "In 5p": 20, "Au 5d": 7, "In 5s": 2, "Ga 4s": 1, "the rest": 11}, "states_at_the_fermi_level_per_eV_per_atom_of_its_element": {"Ca 3d": 0.38, "Au 5d": 0.088, "In 5s": 0.063, "In 5p": 0.51, "Ga 4s": 0.037, "Ga 4p": 0.91}}, "structure": {"cell": {"a": 4.614, "c": 13.594}, "sites": [["Ca", "1a", 0, 0, 0], ["Ca", "2c", 0, 0, 0.2637], ["Au", "2d", "1/3", "2/3", 0.1312], ["Au", "2d", "1/3", "2/3", 0.6365], ["In", "2d", "1/3", "2/3", 0.4308], ["Ga", "2d", "1/3", "2/3", 0.8547]], "relaxed_in": "r²SCAN", "starting_structure": "a calculated one from the Alexandria database"}, "ground_state": {"method": "r²SCAN", "program": "our DFT code", "energy_above_hull_meV_per_atom": 35, "magnetic_order": "none"}, "notes_on_the_results": {"notes": ["Within 1.5 eV of the Fermi level the density of states, per eV and atom and averaged over about 0.1 eV, is highest (0.61) at +0.15 eV. It stays above half of that from −1.28 to +0.53 eV. Within 1.5 eV of the Fermi level it is lowest (0.19) at +1.05 eV."]}, "run_times": {"this_property": ["Our DFT code, r²SCAN single point with density of states, 2 runs (11 atoms, 243 k-points, 1,445-point k-mesh for the density of states): 23 to 27 s each on 16 vCPUs (AMD EPYC).", "Of these, the runs added for the analysis of the shells (methods run: r²SCAN) used 7.2 vCPU-minutes.", "Of these, the runs added for the analysis of the Fermi level (methods run: r²SCAN) used 6.1 vCPU-minutes.", "A calculation may also rest on runs that weren't added for it."]}}